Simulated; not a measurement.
{"formula": "NbFeRuZn", "space_group": "I-4m2", "property": "plasma frequency and Fermi velocity", "method": {"name": "r²SCAN", "program": "The DFT code and BoltzTraP2 26.3.1", "known_error": "In our tests on 28 metals, its plasma frequencies missed the measured ones by 13% in the median and were mostly too high, most of all in the magnets Fe and FeSn, at 1.7 and 2.6 times the measured."}, "notes": ["BoltzTraP2 interpolated the bands from 432 irreducible k-points. The sums over the Fermi surface are at 300 K, without spin–orbit coupling. The plasma frequency is Drude's, unscreened. All electrons are taken to have one mean free path λ, which isn't calculated. Correlations that make electrons heavier are left out.", "These are the figures of the magnetic order that is given, and can change much with that order.", "The remaining notes are on the crystal's structure and ground state.", "r²SCAN puts the magnetic metals Cr, Fe and Co too low in energy beside many of their compounds, so one that has been made can seem unstable, most of all where that element is among its competing phases.", "r²SCAN can give a metal moments that are too large, or that the real one lacks, and can choose the wrong order."], "values": {"plasma_frequency_eV": 2.58, "rms_fermi_velocity_1e5_m_per_s": 2.31, "resistivity_times_mean_free_path_1e-16_ohm_m2": 19.3, "lowest_plasma_frequency_eV": 2.52, "highest_plasma_frequency_eV": 2.7, "resistivity_times_mean_free_path_along_best_axis_1e-16_ohm_m2": 17.7, "resistivity_times_mean_free_path_along_worst_axis_1e-16_ohm_m2": 20.2}, "structure": {"cell": {"a": 4.382, "c": 5.911}, "sites": [["Nb", "2a", 0, 0, 0], ["Fe", "2c", 0, 0.5, 0.25], ["Ru", "2d", 0, 0.5, 0.75], ["Zn", "2b", 0, 0, 0.5]], "relaxed_in": "r²SCAN", "starting_structure": "a calculated one from the Open Quantum Materials Database"}, "ground_state": {"method": "r²SCAN", "program": "dft", "energy_above_hull_meV_per_atom": 122, "magnetic_order": "antiferromagnetic"}, "notes_on_the_results": {"notes": ["The plasma frequency is 2.52 eV in the ab plane and 2.70 along c, with a root mean square of 2.58. On their own k-mesh, these sums have 0.68 states per eV and atom at the Fermi level.", "The resistivity times λ is 20.2 × 10⁻¹⁶ Ω m² in the ab plane and 17.7 along c, with a harmonic mean of 19.3.", "The remaining notes are on the crystal's structure and ground state.", "The crystal's relaxation began in space group F-43m with 4 atoms in the primitive cell, and didn't keep that symmetry."]}, "run_times": {"this_property": ["r²SCAN single point with band energies, 5 runs (8 atoms, 768 k-points, spin-polarised): from 15 s (bands at 75 k-points) to 34 s (bands at 320 k-points) on 16 vCPUs (AMD EPYC), summing to 2.3 min.", "BoltzTraP2, band interpolation and Boltzmann transport, 3 runs (8 atoms, 12 bands): from 5 s (180 irreducible k-points) to 10 s (75 irreducible k-points) on 4 vCPUs (AMD EPYC), summing to 23 s.", "Together these used 38 vCPU-minutes."]}}